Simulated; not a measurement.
{"step": "Al(C2H5)2(hfac)* → Al(C2H5)(hfac)* + C2H5*", "abbreviations": {"hfac": "hexafluoroacetylacetonate, C5HO2F6"}, "face": "θ-CuAl₂(101)", "about": "Part of a network of reactions for the thermal atomic layer deposition of CuAl2 on itself. The slab was cut from the crystal at rev-vdW-DF2's lattice (a = 6.044, c = 4.870 Å), and is 6.3 Å thick, with its lowest 42% of atoms held and Al and Cu outermost. In rev-vdW-DF2 its surface energy is 20% above that of the lowest face that was tried, (001), at chemical potentials midway between those of the film's equilibria with its two neighbouring solids. In rev-vdW-DF2's tests of this slab with Cl, CO and an adatom, a finer k-mesh than the energies' moved an energy of adsorption by up to 0.03 eV (2.5%), a wider cell (where the site was the same) by 0.01 eV (1.1%), and more held layers by 0.11 eV (10.4%), where the percentages are of those energies' mean size. By rev-vdW-DF2's static energies this ending would take up more Al even at the film's Al-poor limit, so a lone fragment here binds to a face that would probably be partly covered. The film is taken to be this form of the crystal, though it may grow in another, or be amorphous.", "method": "Plane-wave PAW DFT in our DFT code. rev-vdW-DF2 made the structures and vibrations, from starts that learned potentials proposed, and r²SCAN+rVV10, optB88-vdW and RPBE are single points on those structures. optB88-vdW is close kin to rev-vdW-DF2, so their agreement shows little, and RPBE has no dispersion, so it binds large fragments too weakly. A star marks what is adsorbed. Each fragment is alone in its cell on a clean face, where a film that grows is crowded and rough. Energies are electronic, with no zero-point energy unless they say so. The slab is Al64Cu32, with its lowest 40 atoms held, in a cell of 1.88 nm² by 25 Å, with a dipole correction. Its k-mesh is 2×2 shifted for structures and 2×2 shifted for energies, which are extrapolated from a Gaussian smearing of 0.2 eV. Each energy had a search for lower electronic states. rev-vdW-DF2's also tested for a magnet, and the other methods have spin only where it found one. Wavenumbers are with the slab held still, so by the reduced mass the stretch of a bond to one of its atoms is too low, by up to about half where that atom is much the lighter. Reactants and products are each at their lowest found, and apart, from runs that aren't among those timed here. Free molecules and solids were relaxed in rev-vdW-DF2 too, in cells and meshes of their own, and each method has one cutoff for them and the slab. Atoms count as bonded within 1.22 times the sum of their covalent radii plus 0.1 Å, and hollows of different stacking aren't told apart.", "search": "The learned potential PET-MAD began 18 scans and 40 guesses with the bonds half made, and refined the lowest, which it also tried at 24 other places. Another learned potential climbed from 32 copies of the lowest tops. DFT tried 2 of the lowest paths, and a lower one may exist. Moves between sites and conformers are taken to be faster than the step. One calculator jumped between all these structures, which is the likely cause of any warning on its trajectory's energy.", "known_errors": ["Against 15 barriers of small molecules on Ru, Rh, Ir and NiAl, derived from measurements (three are those of functionals that match molecular beams, one of them RPBE), the mean absolute error was 0.41 eV (46% of the mean size) in rev-vdW-DF2, 0.50 (55%) in r²SCAN+rVV10, 0.35 (39%) in optB88-vdW and 0.16 (18%) in RPBE. On average rev-vdW-DF2 put the 7 from the gas 0.56 eV (77%) too low, the 5 splittings on the surface 0.29 eV (31%) too low and the 3 recombinations 0.28 eV (22%) too high. In rev-vdW-DF2, 29 differences between them of over 0.2 eV (0.87 on average) were 58% off, and 86% had the right sign. So rev-vdW-DF2 missed our pass mark (0.2 eV and 25%, with differences under 50% off and 85% right in sign). RPBE met it. Trends between faces are barely tested. No measured case had a halogen, a precursor or a large ligand, or was on Mo or a silicide.", "In all 26 whole reactions that were checked against tabulated enthalpies (of metal halides, carbonyls and RuO₄), all four methods put the way from the gaseous precursor to the film too far uphill, by a mean 1.6 to 1.9 eV a molecule (47% to 57% of the mean size). Their spread doesn't show this error, and how it's shared among the steps is unknown.", "A random 162 steps were searched again on PET-MAD alone, about three times as hard and from another seed. In rev-vdW-DF2 its top was over 0.1 eV lower (about 14% of a typical barrier) in 24, and that much higher in 11. Only 10 of the lower ones were converged saddles that lead to the products, and those were at most 0.5 eV lower.", "As a test of the program alone, VASP made r²SCAN+rVV10 single points on the same structures for 1099 steps of smaller fragments without spin. Its barriers differed from our DFT code's by a mean 0.004 eV (0.6% of their mean size), and by at most 0.03."], "outcome": "The top is a saddle that was converged on DFT's forces, with a negative curvature along its mode. DFT relaxations from its two sides gave the structures before and after it. Those could stop at 0.05 eV/Å, so either may be a shelf and no true minimum.", "top_above_the_reactants_eV": {"r²SCAN+rVV10": 0.35, "RPBE": 0.23}, "top_above_the_free_molecule_eV": {"r²SCAN+rVV10": -1.74, "optB88-vdW": -1.64, "RPBE": 0.56, "signs": "differ, but only by RPBE's"}, "reaction_energy_eV": {"rev-vdW-DF2": -0.43, "r²SCAN+rVV10": -0.52, "optB88-vdW": -0.4, "RPBE": -0.64, "range": "0.24 eV, 48% of their mean size (0.12 eV without RPBE)", "signs": "agree"}, "rates": {"about": "By transition-state theory, at kT/h over the highest in free energy of the top and the two sides, with no tunnelling, diffusion or count of equivalent paths. Where two fragments meet, a constant is per site, and is to be multiplied by both coverages. The adsorbate's atoms vibrate harmonically on a rigid slab, with imaginary modes and those under 50 cm⁻¹ raised to that, which understates the entropy of what is loosely bound.", "°C": [200, 300, 400], "forward": {"rev-vdW-DF2_zero_point_change_to_the_top_eV": -0.02, "rev-vdW-DF2_prefactor_over_the_top_at_300_°C_per_s": "2.5e+13", "log10_rate_constant_per_s": {"rev-vdW-DF2": [9.1, 9.9, 10.4], "r²SCAN+rVV10": [9.9, 10.5, 11.0], "optB88-vdW": [9.1, 9.9, 10.4], "RPBE": [11.1, 11.5, 11.8], "range": [2.0, 1.6, 1.4], "range_without_RPBE": [0.8, 0.6, 0.6]}}, "backward": {"rev-vdW-DF2_zero_point_change_to_the_top_eV": 0.0, "rev-vdW-DF2_prefactor_over_the_top_at_300_°C_per_s": "1.8e+12", "log10_rate_constant_per_s": {"rev-vdW-DF2": [3.3, 4.8, 5.9], "r²SCAN+rVV10": [3.0, 4.6, 5.7], "optB88-vdW": [3.5, 5.0, 6.1], "RPBE": [3.0, 4.6, 5.7], "range": [0.5, 0.4, 0.4], "range_without_RPBE": [0.5, 0.4, 0.4]}}, "from_the_gas": {"about": "Of an ideal gas that is trapped at every collision, and then either leaves or takes this step, on 15 sites a nm².", "collisions_per_site_and_s_at_10_Pa": [4700.0, 4300.0, 4000.0], "log10_chance_per_collision": {"rev-vdW-DF2": [0.0, 0.0, 0.0], "r²SCAN+rVV10": [0.0, 0.0, 0.0], "optB88-vdW": [0.0, 0.0, 0.0], "RPBE": [-12.9, -11.8, -11.0], "range": [12.9, 11.8, 11.0], "range_without_RPBE": [0.0, 0.0, 0.0]}}}, "in_rev-vdW-DF2": {"apart": {"Al(C2H5)2(hfac)*": "O to 1 Al (×2); C to 1 Cu", "Al(C2H5)(hfac)*": "Al to 2 Al and 1 Cu; O to 1 Al (×2); C to 1 Al", "C2H5*": "C to 1 Al"}, "along_the_path": {"before": {"eV_against_the_top_on_the_structures_mesh": 0.0, "parting_Al1–C2_Å": 2.49, "bonded": "C to 1 Al; C to 1 Cu; O to 1 Al"}, "top": {"eV_against_the_top_on_the_structures_mesh": 0.0, "parting_Al1–C2_Å": 2.73, "bonded": "C to 1 Al; C to 1 Cu; O to 1 Al"}, "after": {"eV_against_the_top_on_the_structures_mesh": -1.37, "parting_Al1–C2_Å": 4.44, "bonded": "C to 1 Al; O to 1 Al"}}, "at_the_top": {"bonds_to_the_slab_Å": {"C2–Al(s)": [2.05], "C20–Cu(s)": [2.08], "O21–Al(s)": [1.84]}, "own_bonds_Å": {"C2–C5": 1.53, "Al1–C9": 1.95, "C9–C12": 1.54, "Al1–O16": 1.74, "O16–C17": 1.34, "C17–C18": 1.35, "C18–C20": 1.5, "Al1–O21": 1.8, "C20–O21": 1.52, "C20–C22": 1.52, "C22–F23": 1.4, "C22–F24": 1.36, "C22–F25": 1.34, "C17–C26": 1.52, "C26–F27": 1.35, "C26–F28": 1.35, "C26–F29": 1.36}, "bader_charge_e": -1.44, "bader_charges_e": {"Al1": 2.36, "C2": -0.63, "C5": 0.03, "C9": -0.7, "C12": 0.03, "O16": -1.33, "C17": 0.59, "C18": -0.03, "C20": 0.16, "O21": -1.43, "C22": 1.66, "F23": -0.62, "F24": -0.66, "F25": -0.64, "C26": 1.73, "F27": -0.64, "F28": -0.62, "F29": -0.63}, "work_function_eV": {"clean": 4.58, "with_it": 4.62}, "d_band_centre_of_the_bonded_atoms_when_clean_eV": -3.3, "wavenumbers_cm-1": "39i 28 32 43 47 52 53 57 68 75 86 92 95 126 143 159 166 190 202 212 225 233 246 283 289 301 335 376 381 444 456 492 496 529 559 591 593 606 657 670 685 698 711 740 769 787 835 858 899 904 918 946 968 991 993 1016 1055 1081 1101 1119 1128 1181 1190 1193 1219 1241 1349 1363 1367 1385 1389 1435 1445 1448 1458 1602 2754 2914 2916 2920 2927 2955 2980 2987 2998 3001 3086", "structure_Å": "Al1 0.00 0.00 3.03; C2 2.43 0.45 1.86; H3 2.15 -0.62 1.78; H4 1.52 1.08 2.02; C5 3.47 0.67 2.96; H6 3.74 1.73 3.05; H7 3.13 0.32 3.94; H8 4.39 0.12 2.72; C9 -0.59 1.71 3.74; H10 -0.79 1.55 4.81; H11 -1.57 1.91 3.27; C12 0.33 2.93 3.55; H13 1.31 2.79 4.04; H14 -0.12 3.84 3.98; H15 0.52 3.15 2.49; O16 0.77 -1.32 3.87; C17 0.76 -2.56 3.36; C18 -0.09 -3.05 2.43; H19 0.01 -4.10 2.16; C20 -1.17 -2.27 1.75; O21 -0.75 -0.81 1.60; C22 -2.40 -2.19 2.63; F23 -2.15 -1.45 3.79; F24 -3.45 -1.54 2.05; F25 -2.83 -3.40 3.02; C26 1.88 -3.40 3.93; F27 1.88 -4.67 3.46; F28 1.81 -3.46 5.28; F29 3.09 -2.86 3.62; Al(s) 2.87 1.18 0.00; Cu(s) -1.59 -3.01 -0.15; Al(s) -1.32 -0.30 -0.08"}}, "notes": ["Whatever has over nine atoms other than H is in a wider cell than the rest. Each energy is taken against its own cell's clean slab.", "Past the top further bonds part, to give Al(CF2C(O)CHC(CF3)O)(C2H5)F* + C2H5*, so the path doesn't end at the equation's products, and any backward rate follows only from detailed balance.", "In RPBE the reactant lies above the free molecule at this structure, so that method's rates here mean little.", "No barrier was sought between the gas and its adsorbed state."], "run_times": ["a search for a fragment's poses with the learned potential PET-MAD (125 atoms): 1,508 s on 16 vCPUs (AMD EPYC).", "a search for a step's saddles with the learned potential PET-MAD (125 atoms): 1,040 s on 16 vCPUs (AMD EPYC).", "rev-vdW-DF2 search for a saddle and its ends in our DFT code, with the learned potential PET-MAD choosing the steps (125 atoms): 1,517 s on 16 vCPUs (Intel Xeon).", "rev-vdW-DF2 relaxation of a slab in our DFT code (96 atoms): 142 s on 16 vCPUs (Intel Xeon).", "rev-vdW-DF2 single point on a slab in our DFT code, with a search for lower electronic states, 3 runs (96 to 125 atoms): 40 to 476 s each on 16 vCPUs (Intel Xeon).", "r²SCAN+rVV10 single point on a slab in our DFT code, with a search for lower electronic states, 2 runs (96 to 125 atoms): 136 to 162 s each on 16 vCPUs (AMD EPYC, Intel Xeon).", "optB88-vdW single point on a slab in our DFT code, with a search for lower electronic states, 2 runs (96 to 125 atoms): 31 to 81 s each on 16 vCPUs (AMD EPYC, Intel Xeon).", "RPBE single point on a slab in our DFT code, with a search for lower electronic states, 2 runs (96 to 125 atoms): 27 to 54 s each on 16 vCPUs (AMD EPYC).", "searches for saddles and their ends with a learned potential, and not DFT (125 atoms): 28 s on one shared H100.", "rev-vdW-DF2 force constants of an adsorbate by finite differences in our DFT code, 5 runs (125 atoms): 939 to 1,808 s each on 16 vCPUs (AMD EPYC, Intel Xeon)."]}